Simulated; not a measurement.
{"formula": "Ca3SiO5", "space_group": "R3m", "property": "point defect", "of": {"defect": "C on O's site", "site": ["O", "9b", 0.125, 0.875, 0.4599]}, "method": {"name": "HSE06 supercell at one k-point, with the atoms held where r²SCAN left them after a search in PBEsol, and corrected for its size", "program": "VASP 6.6.1, with our DFT code for the band gap and the permittivities, and pydefect 0.10.1 for the correction", "known_error": "Only two deep acceptors' levels were checked, which were 0.06 and 0.13 eV deeper than measured."}, "notes": ["The remaining notes are on the crystal's structure and ground state.", "The gap in r²SCAN is typically 20 to 30% too narrow, by our tests."], "caution": "Some of these results are doubtful; see the notes after them.", "structure": {"cell": {"a": 7.118, "c": 25.142}, "sites": [["Ca", "9b", 0.1505, 0.8495, 0], ["Ca", "9b", 0.1663, 0.8337, 0.7769], ["Ca", "9b", 0.1828, 0.8172, 0.5547], ["Si", "3a", 0, 0, 0.2239], ["Si", "3a", 0, 0, 0.4379], ["Si", "3a", 0, 0, 0.6587], ["O", "3a", 0, 0, 0.059], ["O", "3a", 0, 0, 0.1595], ["O", "3a", 0, 0, 0.3721], ["O", "3a", 0, 0, 0.5928], ["O", "3a", 0, 0, 0.8294], ["O", "3a", 0, 0, 0.945], ["O", "9b", 0.1239, 0.8761, 0.6815], ["O", "9b", 0.125, 0.875, 0.4599], ["O", "9b", 0.208, 0.792, 0.9109]], "relaxed_in": "r²SCAN", "starting_structure": "a calculated one from the Materials Project"}, "values": {"host_band_gap_eV": 4.82, "stable_charges": null, "transition_levels": [{"charges": "+4/+3", "above_valence_band_eV": 0.09, "below_conduction_band_eV": 4.73}, {"charges": "+3/+2", "above_valence_band_eV": 0.96, "below_conduction_band_eV": 3.86}, {"charges": "+2/+1", "above_valence_band_eV": 1.74, "below_conduction_band_eV": 3.08}, {"charges": "+1/-1", "above_valence_band_eV": null, "below_conduction_band_eV": null}, {"charges": "-1/-2", "above_valence_band_eV": 3.79, "below_conduction_band_eV": 1.03}]}, "ground_state": {"method": "r²SCAN", "program": "our DFT code", "energy_above_hull_meV_per_atom": 52, "magnetic_order": "none"}, "notes_on_the_results": {"notes": ["The perfect crystal gains by a distortion that a defect or a carrier set off in another calculation, so it is probably unstable at 0 K, and these numbers are for the undistorted form.", "Charges from +4 to −2 were calculated, in a supercell of 108 atoms whose images lie 11.7 Å apart. There, at one mean-value k-point, away from Γ, VASP relaxed 23 defect structures with PBEsol, and then, with r²SCAN, the best at each charge that the defect held. A relaxation stops, often at its first step in the second functional, once it is predicted to gain under 4 meV more in the first or 8 meV in the second, and that gain is counted. One that runs out of steps may have up to 50 meV left. The size correction (after Kumagai and Oba) uses a static permittivity of 8.9 to 10.8 by axis. Of three sites it is on the one that is lowest at a charge of −2, by 1.82 and 2.71 eV in PBEsol. Its other charges were started only there, and on another site its levels may differ. Of the nine sites that O has, only three were calculated.", "VASP then ran HSE06 on seven of the defect's structures and on the perfect cell, with the atoms held. Those are the states that were stable in r²SCAN or might become so, and the hybrid hasn't tested any other charge. The valence-band top is the perfect cell's highest level, moved by r²SCAN's step from its k-point to the true top, and the gap of 4.8 eV is HSE06's by our DFT code.", "The study in r²SCAN has these doubts. The closed shell at a charge of 0 came out unstable beside a stable open one, from whose structure it wasn't started. So a lower form or spin of it may have been missed, and its energy and levels aren't settled. That charge may be the lowest in mid-gap, so the energy there isn't settled. The hybrid ran only on its structures, so a level beside a charge of 0 isn't settled here either.", "As the Fermi level rises through the gap, the defect's charge seems to go from +4 to +3, then +2, then +1, then −1, then −2. (+4/+3) lies 0.09 eV above the valence-band top and 4.73 eV below the conduction-band bottom. (+3/+2) lies 0.96 eV above the valence-band top and 3.86 eV below the conduction-band bottom. (+2/+1) lies 1.74 eV above the valence-band top and 3.08 eV below the conduction-band bottom. (+1/−1) isn't settled, and came out 2.69 eV above the valence-band top and 2.13 eV below the conduction-band bottom. It takes more than one electron at once (negative U), and there the charge 0 lies 0.27 eV higher. (−1/−2) lies 3.79 eV above the valence-band top and 1.03 eV below the conduction-band bottom.", "Counting from the valence-band top, the study from r²SCAN's energies, in the same gap, has (+3/+2) at 0.94 eV; (+2/+1) at 1.59 eV; (+1/−1) at 2.57 eV; (−1/−2) at 3.77 eV. Not all of that study's levels are settled.", "At a charge of −2, it has 1 Si at 1.74 Å and 3 Ca at 2.37 to 2.43 Å, where O had 1 Si at 1.64 Å and 3 Ca at 2.39 to 2.49 Å. At a charge of −1, with one unpaired electron and 74% of the atoms' spin on one C, it has 1 Si at 1.77 Å and 3 Ca at 2.45 Å, where O had 1 Si at 1.64 Å and 3 Ca at 2.39 to 2.49 Å. At a charge of +1, with one unpaired electron and 58% of the atoms' spin on one C, it has 1 O at 1.41 Å and 1 Ca at 2.38 Å, where O had 1 Si at 1.64 Å and 3 Ca at 2.39 to 2.49 Å (of which 2 Ca are now 2.62 to 2.81 Å away and 1 Si is now 1.85 Å away), and lies 0.5 Å off the site, and one O atom has moved 1.2 Å towards the defect's site. At a charge of +2, it has 1 O at 1.31 Å and 1 Ca at 2.42 Å, where O had 1 Si at 1.64 Å and 3 Ca at 2.39 to 2.49 Å (of which 2 Ca are now 2.92 to 3.00 Å away and 1 Si is now 1.89 Å away), and lies 0.6 Å off the site, and one O atom has moved 1.5 Å towards the defect's site. At a charge of +3, with one unpaired electron and 80% of the atoms' spin on one C and one O, it has 1 O at 1.29 Å and 1 Ca at 2.62 Å, where O had 1 Si at 1.64 Å and 3 Ca at 2.39 to 2.49 Å (of which 2 Ca are now 2.90 to 2.94 Å away and 1 Si is now 1.85 Å away), and lies 0.4 Å off the site, and 3 O atoms have moved 1.5 to 1.6 Å off their sites.", "At a charge of +2, HSE06 leaves a force of 0.9 eV/Å, net of any in the perfect cell, on an atom, so that state might gain up to some tenths of an eV by relaxing.", "That near the valence-band top, and at so high a charge, (+4/+3) may not lie in the gap at all, given the error of the correction for the cell's size.", "No charge more positive than +4 was calculated, though it may reach one, so a level may be missing. Only the nearest neighbours are listed, so longer bonds may be left out.", "In the study in r²SCAN, the last hole at a charge of +4 and +3 is bound hardly more deeply, if at all, than one that traps itself in the perfect crystal, which gains 1.07 eV with its self-interaction avoided. So it may belong or pass to the host, and those charges may not be stable. HSE06 often makes so wide a gap too narrow, by a few tenths of an eV or, in the widest, by over 2 eV, so levels may lie further from one edge or both than is given, and one just inside the true gap may be missed.", "The remaining notes are on the crystal's structure and ground state.", "Another structure of this formula, one from the Materials Project in space group P-1, lies 36 meV per atom below the crystal."]}, "run_times": {"this_property": ["Our DFT code, r²SCAN single point (27 atoms, 25 k-points): 12 s on 4 vCPUs (AMD EPYC).", "Our DFT code, HSE06 single point (27 atoms, 16 k-points): 40 s on 16 vCPUs (AMD EPYC).", "Our DFT code, r²SCAN single point with band energies (27 atoms, 4×4×4 k-mesh, bands at 4 k-points): 22 s on 4 vCPUs (AMD EPYC).", "Our DFT code, r²SCAN DFPT Γ-point phonons, permittivity and Born charges with their ground state (27 atoms, 25 k-points, further k-points of its own for the field's response): 68 s on 16 vCPUs (AMD EPYC).", "pydefect, finite-size charge corrections, 31 runs: 2 to 3 s each on 4 vCPUs, summing to 75 s.", "Its runs, timed or not, include those on the perfect crystal, and the semilocal search for the defect's structures."]}}